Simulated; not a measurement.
{"formula": "MgCuP", "space_group": "P6_3mc", "property": "effective masses", "method": {"name": "r²SCAN without spin–orbit coupling or phonons, as the bare bands' conductivity masses, averaged over each edge's carriers at 300 K", "program": "The DFT code and BoltzTraP2 26.3.1", "known_error": "In our tests against HSE06 with spin–orbit coupling, r²SCAN's mean masses were 8% off for the electrons of 12 semiconductors and 13% off for the holes of nine, which were mostly too light."}, "notes": ["A carrier's mass is the harmonic mean over directions.", "The distance to the next band is the least at one k-point, among the states within 0.1 eV of the edge.", "Spin–orbit coupling splits a degenerate valence top, and can make the holes' density-of-states mass lighter.", "Coordinates of k are in the reciprocal axes of the conventional cell."], "caution": "Some of these results are doubtful; see the notes after them.", "structure": {"cell": {"a": 3.955, "c": 6.577}, "sites": [["Mg", "2a", 0, 0, 0], ["Cu", "2b", "1/3", "2/3", 0.2012], ["P", "2b", "1/3", "2/3", 0.8003]], "relaxed_in": "r²SCAN", "starting_structure": "a calculated one from the Open Quantum Materials Database"}, "values": {"electron_mass_mₑ": 0.35, "electron_masses_by_direction_mₑ": {"in the ab plane": 0.45, "along c": 0.25}, "electron_density_of_states_mass_mₑ": 2.3, "effective_density_of_conduction_states_at_300_K_per_cm3": 8.9e+19, "conduction_bottom_at": "near k = (0.5, 0, 0.38)", "distance_to_the_next_conduction_band_eV": 0.23, "hole_mass_mₑ": 0.51, "hole_masses_by_direction_mₑ": {"in the ab plane": 0.41, "along c": 1.0}, "hole_density_of_states_mass_mₑ": 0.87, "effective_density_of_valence_states_at_300_K_per_cm3": 2e+19, "valence_top_at": "Γ", "distance_to_the_next_valence_band_eV": 0.0}, "ground_state": {"method": "r²SCAN", "program": "dft", "energy_above_hull_meV_per_atom": 48, "magnetic_order": "none"}, "notes_on_the_results": {"notes": ["Two bands meet at the valence top, to within 5 meV.", "HSE06 puts the conduction bottom at K, so the electrons' masses may differ from these.", "The remaining notes are on the crystal's structure and ground state.", "The crystal lies 48 meV per atom above another structure of this formula, one from the Materials Project in space group Pnma.", "At its size, the gap in r²SCAN is typically 20 to 40% too narrow, by our tests, and can be under half the real one."]}, "run_times": {"this_property": ["r²SCAN single point with band energies, 7 runs (6 atoms, 320 k-points): from 6 s (bands at 1 k-point) to 28 s (bands at 320 k-points) on 4 vCPUs (Intel Xeon), summing to 1.9 min.", "BoltzTraP2, band interpolation and Boltzmann transport (6 atoms, 5 bands, 614 irreducible k-points): 58 s on 4 vCPUs (Intel Xeon).", "Together these used 12 vCPU-minutes."]}}